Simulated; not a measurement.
{"film": "amorphous InGaZnO₄", "defect": "one added H", "method": "Plane-wave PAW DFT in VASP 6.6.1, with the potentials In_d, Ga_d_GW, Zn, O and H, at 450 eV, in a periodic amorphous cell of about 72 metal atoms, made self-consistent at the one k-point (¼, ¼, ¼). Each run begins with a rough one in PBEsol, which in a charged cell gives a BRMIX warning, as it starts from neutral atoms. Every run is a single point at a structure that r²SCAN relaxed in our DFT code, in a cell that a learned potential had quenched. A defect's structure is a minimum from a search about one site. It needn't be the lowest there, nor its charge the stable one. The cell has one defect for about 100 O, and a uniform background cancels any charge. Its O are matched to the perfect film's by the least movement, which also names any vacant site, and a distance from the defect is from the nearest of that site and its H. r²SCAN and LAK are meta-GGAs, and HSE06 is a screened hybrid. A shift is a core electron's binding energy, as XPS sees it, less its element's mean in the perfect cell. An initial-state shift has no hole, and is that of the depth of r²SCAN's 1s level, for the metals too. A shift with the hole comes from the cost in total energy of taking an electron from one atom's O 1s, In 3d, Ga 2p or Zn 2p shell and out of the cell, while the valence electrons relax, without spin, and the atoms and the other core electrons are held. That cost less the 1s level's depth is set against its mean over eight O, or two atoms of that metal, drawn at random from the perfect cell, and the difference is added to the initial-state shift. A defect's cell is aligned with the perfect one on the levels of the half of the atoms that lie furthest from the defect. The atoms described are any hydroxyl's O, the nearest metal to any H on metal and, where electrons are trapped, the nearby metal or pair of metals whose spheres gain most s electrons in r²SCAN. Beside an H, those must also match the metals that hold the electrons in our DFT code. If that leaves no O or no metal, the most changed one is added, which is that within 4 Å whose 1s level the defect moves most, up or down. In, Ga and Zn count as bonded to O within 2.65, 2.35 and 2.5 Å, and to H within 2.45, 2.2 and 2.25, and H to O within 1.3.", "film's_making": "The film is modelled by 8 cubic, periodic and stoichiometric cells of 168 atoms, with no surface and no hydrogen of their own. A learned potential cooled each from a melt, at 10 K/ps from 1,900 to 700 K, at no pressure. r²SCAN relaxed the cells to zero pressure, though a cube keeps a shear stress of about 1 GPa, and aged them: it put a vacancy (neutral, and +2) or a proton at each O, or a hydride beside each metal atom, relaxed, undid that and relaxed again, and kept any form that was over 0.04 eV lower with no O–O or metal–metal bond. A wider search can still find lower ones. A sputtered or ALD film isn't made so, and its structure may differ.", "known_errors": "An initial-state shift can have the wrong sign beside a defect: in our first 450 or so defects, r²SCAN's hole added 0.4 to 1.0 eV at a hydroxyl, and took 0.3 to 1.0 eV from a metal with trapped electrons, 0.2 ± 0.1 from a hydride's metal and 0.1 ± 0.2 from an O beside a vacancy. Beside a charged defect that was alone, with no free carriers, the shifts would be roughly 0.2 eV higher for each positive charge and lower for each negative one, which can be 100% of them, and that isn't added. The few drawn atoms leave the zero of the shifts with a hole unsure by about 0.04 eV, or 8% of a shift of 0.5 eV. In five defects' cells, a cutoff of 600 eV or four k-points moved r²SCAN's shifts by at most 0.01 eV, or 2% of their mean size. Between gases, such shifts were within about 5% of those of PySCF with all electrons, though each metal had only two or three gases. No larger cell was tried, and no second code has repeated a film.", "lab_check": "Against hydroxyls' measured O 1s shifts in eight crystalline hydroxides and oxyhydroxides, r²SCAN's were 14% (0.16 eV) off on average, mostly too small, which passes our bar of 25%. LAK's and HSE06's were 12% off. In amorphous InGaZnO₄, ZnGa₂O₄ and ZnAl₂O₄, seven separations of O 1s from a metal's line, less the same in that metal's own oxide, were 92% (0.23 eV) off in r²SCAN, which misses that bar, though the sources themselves scatter by 0.1 to 0.3 eV. The shifts of metal–metal bonds in GaSe and InSe had the right sign and were 33% too small, but are too few for a test. No shift at a vacancy or a hydride was checked.", "series": "XPS shifts: added H atoms in amorphous InGaZnO₄", "cell": {"name": "cell 6, site 131", "atoms_with_no_defect": "In24 Ga24 Zn24 O96", "side_Å": 12.75, "film's_density_g/cm³": 5.84}, "charge": "−1", "hydrogen_is": "a hydroxyl", "atoms_within_4_Å_of_the_defect_or_described_below,_by_their_numbers_in_this_cell,_xyz_in_Å": "H 168: 0.00 0.00 0.00; O 131: 0.45 0.73 0.49; O 157: -0.55 -1.46 -0.66; Zn 59: 0.15 2.44 -0.34; O 130: -2.24 0.77 0.80; Zn 65: -0.86 1.29 2.11; In 9: 2.00 -0.17 1.73; O 99: 2.62 -0.71 -0.44; In 11: -2.59 -1.14 0.04; Ga 44: -0.61 -1.32 -2.49; In 18: 1.30 -2.57 -0.45; O 158: 0.08 -0.27 3.03; O 74: -1.36 2.13 -1.89; O 145: 1.25 -2.34 1.76; O 77: 0.37 0.11 -3.26; O 165: -2.59 -0.55 -2.14; Ga 30: -0.30 -2.07 2.72; Zn 51: 2.33 -0.46 -2.53; O 110: -1.90 -2.28 1.79; O 120: -0.63 3.19 1.43; O 80: 1.12 -2.33 -2.57; O 139: 2.86 1.74 1.52; Ga 25: -0.18 1.89 -3.32; O 123: 2.81 1.41 -2.25; Ga 47: 1.21 4.23 -1.56", "about_this_form": ["Its H is bonded as at charge +1, and metals nearby trap the two further electrons. Except in Ga-rich films with no In, such forms nearly always lie over their site's form at +1 in HSE06, even with the Fermi level at the conduction edge.", "The film doesn't go back once this defect is undone, so its changes include a lasting rearrangement."], "atoms": [{"line": "O 1s of atom 131", "is": "a hydroxyl's O", "neighbours_(and_how_many_O_each_metal_has)": "Zn at 1.92 Å (3 O), Zn at 2.15 Å (5 O), In at 2.18 Å (7 O); H at 0.989 Å", "from_the_defect_Å": 0.99, "in_the_perfect_film": "Ga at 1.86 Å (5 O), Zn at 1.97 Å (4 O), Zn at 2.14 Å (5 O), In at 2.20 Å (5 O)", "moved_from_there_Å": 2.5, "initial-state_shift_in_r²SCAN_eV": 0.07, "of_which_the_change_from_the_perfect_film_eV": 0.07, "shift_with_the_hole_eV": {"r²SCAN": 0.65, "LAK": 0.74, "HSE06": 0.61}}, {"line": "Ga 2p of atom 47", "is": "a metal with a share of the trapped electrons", "neighbours": "O at 1.88, 1.99, 2.09 and 2.11 Å; nearest metal Zn at 2.41 Å", "from_the_defect_Å": 4.67, "in_the_perfect_film": "O at 1.85, 1.86, 1.92, 1.98 and 2.02 Å; nearest metal Zn at 2.93 Å", "moved_from_there_Å": 0.22, "s_electrons_gained_in_r²SCAN": 0.12, "initial-state_shift_in_r²SCAN_eV": -0.12, "of_which_the_change_from_the_perfect_film_eV": -0.01, "shift_with_the_hole_eV": {"r²SCAN": -0.58, "LAK": -0.61, "HSE06": -0.67}}, {"line": "Zn 2p of atom 59", "is": "a metal with a share of the trapped electrons", "neighbours": "O at 1.92, 2.08 and 2.19 Å; nearest metal Ga at 2.41 Å", "from_the_defect_Å": 2.47, "in_the_perfect_film": "O at 1.94, 1.97, 2.00 and 2.07 Å; nearest metal Zn at 2.79 Å", "moved_from_there_Å": 0.95, "s_electrons_gained_in_r²SCAN": 0.1, "initial-state_shift_in_r²SCAN_eV": 0.63, "of_which_the_change_from_the_perfect_film_eV": 0.17, "shift_with_the_hole_eV": {"r²SCAN": 0.0, "LAK": -0.03, "HSE06": -0.05}}], "other_atoms_within_4_Å": {"columns": "the atom (and its neighbours), its distance from the defect in Å, its initial-state shift in r²SCAN, and the change in that from the perfect film, in eV", "rows": ["O 157 (In2Ga) 1.70 -0.24 0.03", "O 130 (InGaZn, was InGaZn2) 2.51 -0.88 -0.69", "Zn 65 (5 O) 2.62 -0.41 -0.58", "In 9 (7 O, was 6 O) 2.65 -0.18 -0.21", "O 99 (In3GaZn) 2.75 -0.40 -0.49", "In 11 (6 O) 2.83 -0.35 -0.04", "Ga 44 (5 O) 2.88 0.13 0.02", "In 18 (6 O) 2.92 -0.15 -0.10", "O 158 (InGa2Zn) 3.04 0.17 -0.36", "O 74 (GaZn3) 3.16 0.38 -0.40", "O 145 (In3Ga) 3.18 0.26 -0.11", "O 77 (InGa2Zn) 3.28 0.25 -0.06", "O 165 (InGa2Zn) 3.41 0.38 -0.04", "Ga 30 (4 O) 3.44 0.04 -0.12", "Zn 51 (5 O) 3.47 -0.61 -0.17", "O 110 (InGaZn2) 3.47 0.13 -0.01", "O 120 (Zn4) 3.55 0.09 -0.02", "O 80 (In2GaZn) 3.64 -0.09 -0.16", "O 139 (In3) 3.68 -0.56 -0.28", "Ga 25 (4 O) 3.83 -0.23 -0.23", "O 123 (In2Zn) 3.86 -0.96 0.10"]}, "initial-state_shifts_in_r²SCAN_of_the_cell's_95_O_other_than_a_hydroxyl's": {"mean_change_from_the_perfect_film_of_the_13_within_4_Å_eV": -0.19, "greatest_eV": {"here": 0.77, "at_the_same_sites_in_the_perfect_film": 0.78}, "number_over_+0.8_eV": {"here": 0, "at_the_same_sites_in_the_perfect_film": 0}}, "rough_addition_to_the_shifts_beside_the_defect_if_it_were_alone,_with_no_background_or_free_carriers,_as_a_point_charge_in_the_film's_calculated_static_permittivity_eV": -0.2, "mean_seconds_for_one_hole_on_16_vCPUs,_with_the_last_two_starting_from_r²SCAN's_orbitals": {"the start in PBEsol": 262, "r²SCAN": 508, "LAK": 565, "HSE06": 3119}, "run_times": ["r²SCAN ground state, with core levels and field gradients, in VASP, 2 runs (168 to 169 atoms): 497 to 646 s each on 16 vCPUs (Intel Xeon).", "single points with a core hole in r²SCAN, then LAK, then HSE06, in VASP, 3 runs (169 atoms): 4,432 to 4,496 s each on 16 vCPUs (AMD EPYC).", "LAK ground state, with core levels and field gradients, in VASP (169 atoms): 913 s on 16 vCPUs (AMD EPYC).", "HSE06 ground state, with core levels and field gradients, in VASP (169 atoms): 4,334 s on 16 vCPUs (Intel Xeon)."]}